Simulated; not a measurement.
{"formula": "Sr4FeSnO8", "space_group": "P4/mmm", "property": "magnetocrystalline anisotropy and orbital moments", "method": {"name": "r²SCAN with spin–orbit coupling, by second variation with a local stand-in for r²SCAN's exchange–correlation kernel in the spins' response", "program": "dft", "known_error": "On 20 ferromagnetic metals in our tests, given their measured structures and orders, it had the measured easy direction for 15 and the anisotropy constant within a factor of two for 10, but another order can reverse its sign."}, "notes": ["These values belong to the calculated collinear order, which may well not be the real one, and another order would have others.", "The finest k-mesh has 1,600 points, with 115 empty bands and a smearing of 0.1 eV.", "An element's sites are numbered as they come in the structure.", "The remaining notes are on the crystal's structure and ground state.", "r²SCAN+U can choose the wrong magnetic order, or give one to a crystal that really has none."], "caution": "The crystal's structure or ground state is in some doubt; see the notes after the results.", "values": {"anisotropy_constant_MJ_per_m3": null}, "structure": {"cell": {"a": 3.973, "c": 12.486}, "sites": [["Sr", "2g", 0, 0, 0.3483], ["Sr", "2h", 0.5, 0.5, 0.1374], ["Fe", "1a", 0, 0, 0], ["Sn", "1d", 0.5, 0.5, 0.5], ["O", "2e", 0, 0.5, 0.5], ["O", "2f", 0, 0.5, 0], ["O", "2g", 0, 0, 0.153], ["O", "2h", 0.5, 0.5, 0.3332]], "relaxed_in": "r²SCAN+U (U = 2.5 eV on Fe)", "starting_structure": "a calculated one, made by putting other elements into a structure from the Materials Project or the Crystallography Open Database and relaxing it with the learned potential PET-OMat"}, "ground_state": {"method": "r²SCAN+U", "program": "dft", "energy_above_hull_meV_per_atom": 17, "magnetic_order": "ferromagnetic", "kind_of_order_is_decided_in_this_method": false}, "notes_on_the_results": {"notes": ["None of the figures below is given as a value, since it is an oxide or a halide that comes out as a metal, which is often false and then spoils the anisotropy.", "Spin–orbit coupling is added to the collinear state by second variation. In r²SCAN the spin moments within atomic spheres are Fe 3.18, O2 0.11, O3 0.06 μB. This calculation leaves out the U, so its moments and gap differ from the ground state's. The net spin moment gives μ₀M = 0.23 T.", "The spins come out lying in the plane at right angles to c. Along c they cost 0.253 meV per magnetic atom more, so K = −0.205 MJ/m³, to within about 0.007 from the k-points and their smearing.", "Orbital moments within atomic spheres, in second variation, with the spins along c and then along a, and positive where parallel to the atom's spin: Fe 0.021 and 0.008; O2 0.003 and 0.001; O3 0.000 and 0.002 μB.", "The remaining notes are on the crystal's structure and ground state.", "The magnetic order is undecided, since the lowest states are too close to rank with confidence.", "The Fe ions lie on a symmetry axis and, by a rough count from the net moment, may have their d level partly filled, and no run started from a Jahn–Teller distortion that alternates from ion to ion. So r²SCAN+U could have missed a gap that needs such a distortion, or an order of the orbitals or charges.", "The crystal comes out as a metal with its U, which suits insulators: a U favours moments, and an order of charges or orbitals that would open a gap can be missed."]}, "run_times": {"this_property": ["r²SCAN single point with force-theorem magnetic anisotropy, 2 runs (14 atoms, 200 k-points, spin-polarised): 33 s and 77 s (1,600-point k-mesh for the non-self-consistent bands) on 16 vCPUs (AMD EPYC).", "pymatgen, Ewald sums of magnetic dipoles: 1 s on 4 vCPUs (AMD EPYC).", "Together these used 29 vCPU-minutes."]}}